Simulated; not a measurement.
{"formula": "KAu3TiSe4", "space_group": "P-43m", "property": "refractive index and optical absorption", "method": {"name": "r²SCAN+rVV10 by independent particles, moved to HSE06's gap, without excitons, local fields, phonons or spin–orbit coupling", "program": "dft", "known_error": "In our tests on 54 crystals with direct gaps over 1.2 eV, it missed the refractive index measured below the gap by 3% on average, while Abbe numbers were about a quarter too high, and absorption near the edge was often only half the measured."}, "caution": "Some of these results are doubtful; see the notes after them.", "structure": {"cell": {"a": 6.26}, "sites": [["K", "1a", 0, 0, 0], ["Au", "3c", 0, 0.5, 0.5], ["Ti", "1b", 0.5, 0.5, 0.5], ["Se", "4e", 0.2769, 0.2769, 0.2769]], "relaxed_in": "r²SCAN+rVV10", "starting_structure": "a calculated one from the Open Quantum Materials Database"}, "values": {"refractive_index_at_long_wavelengths": 2.75, "electronic_permittivity": 7.55, "refractive_index_at_589_nm": 3.16, "abbe_number": null, "onset_of_direct_absorption_at_1_per_μm_eV": 1.68, "onset_above_band_gap_eV": 0.78, "onset_of_direct_absorption_at_10_per_μm_eV": 2.44, "direct_absorption_at_589_nm_per_μm": 6.1, "efficiency_of_an_ideal_solar_cell_0.5_μm_thick_by_direct_absorption_percent": 12.4}, "ground_state": {"method": "r²SCAN+rVV10", "program": "dft", "energy_above_hull_meV_per_atom": 150, "magnetic_order": "none"}, "notes_on_the_results": {"notes": ["Every transition is moved up by 0.74 eV, which makes the least direct gap 1.67 eV, as in HSE06. The band gap in HSE06 is 0.90 eV, and without phonons nothing is absorbed between the two.", "The transition across r²SCAN+rVV10's least direct gap, at Γ, is allowed: its Kane energy 2|p|²/m is 4.25 eV, as a mean over polarisations. That is summed over the 3 transitions within about 0.03 eV of the lowest.", "Up to 9 eV, the mean ε₂, smoothed by 0.1 eV, has peaks of 10 at 3.4 eV, 6.6 at 4.9 eV and 7.1 at 8.4 eV.", "Light of 589 nm lies above the direct gap, so the index there is the real part of a complex one, which we haven't tested and which can change fast with the wavelength. The index rises by 0.3123 from 656 to 486 nm, for an Abbe number of 6.9, which doesn't count, since the crystal absorbs at or near those wavelengths.", "Sunlight (AM1.5G) offers 52.1 mA/cm² above the band gap of 0.90 eV, of which a film 500 nm thick on a mirror, with no reflection at its front, absorbs 22.8 by direct transitions. With only the radiative loss of a perfect absorber with that gap, a film's efficiency would be 12.4%. With so indirect a gap a real film also absorbs with a phonon's help, as silicon does, and could be far more efficient.", "Spin–orbit coupling, which is left out, narrows the least direct gap by 0.19 eV, and may move the onsets by as much. The absorption at 589 nm could then be much stronger.", "The onsets share the error of HSE06's gap. In our tests on 27 semiconductors to which it gave under 1 eV, HSE06 missed the measured gap by 0.2 eV on average.", "The remaining notes are on the crystal's structure and ground state.", "In r²SCAN+rVV10, a gap as narrow as this crystal's is often half the real one, or less."]}, "run_times": {"this_property": ["HSE06 single point with band energies (9 atoms, 54 k-points, bands at 1 k-point): 18 s on 16 vCPUs (Intel Xeon).", "HSE06 single point (9 atoms, 54 k-points): 18 s on 16 vCPUs (AMD EPYC).", "r²SCAN+rVV10 single point with independent-particle optics (9 atoms, 128 k-points, 121 bands, k·p interpolation between the k-points): 41 s on 4 vCPUs (Intel Xeon).", "r²SCAN+rVV10 single point with independent-particle optics (9 atoms, 128 k-points, 1 k-point for the optics, 20 empty bands): 26 s on 4 vCPUs (Intel Xeon).", "Together these used 14 vCPU-minutes."]}}